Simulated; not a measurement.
{"formula": "Sc6CoSe2", "space_group": "P-62m", "property": "relaxed structure and formation energy", "method": {"name": "r²SCAN", "program": "dft", "known_error": "On magnetic metals in our tests, it missed measured formation enthalpies by 0.08 eV per atom and volumes by 2% on average. Its competing phases and elements may have used any of our builds. Put on one zero, their energies agreed within 0.13 meV per atom in nine of ten, but about one magnetic run in fifty ended in another state."}, "notes": ["A learned potential took the relaxation's first steps, and DFT finished it. No distortion of lower symmetry was looked for, except any that an order of spins or orbitals brings, so the crystal may be unstable against one.", "The hull is built from a list of measured and predicted phases of these elements, in the same method. Most of those were relaxed by a learned potential and then loosely by DFT, which in a few left the potential's cell as it was.", "In our tests the cohesive energies of 22 transition metals missed by 0.4 eV per atom on average, and a compound carries its elements' errors in proportion.", "The states at the Fermi level are averaged over about 0.1 eV.", "A label such as Sc1 counts that element's sites, in the structure's order.", "The formation energy is relative to hcp Sc (ferromagnetic in r²SCAN, unlike the real metal; the moments lower that metal by about 40 meV per Sc atom), ferromagnetic fcc Co (lower in r²SCAN than its usual form) and trigonal Se.", "Our list of phases has no other structure of this formula, so none was compared.", "r²SCAN can give a metal moments that are too large, or that the real one lacks, and can choose the wrong order."], "caution": "Some of these results are doubtful; see the notes after them.", "structure": {"cell": {"a": 7.427, "c": 3.695}, "sites": [["Sc", "3f", 0.4005, 0, 0], ["Sc", "3g", 0.7581, 0, 0.5], ["Co", "1a", 0, 0, 0], ["Se", "2d", "1/3", "2/3", 0.5]], "relaxed_in": "r²SCAN", "before_relaxation": {"source": "a calculated one from the Open Quantum Materials Database", "space_group": "P-62m", "cell": {"a": 7.458, "c": 3.648}, "sites": [["Sc", "3f", 0.3998, 0, 0], ["Sc", "3g", 0.7562, 0, 0.5], ["Co", "1a", 0, 0, 0], ["Se", "2d", "1/3", "2/3", 0.5]]}}, "values": {"formation_energy_eV_per_atom": -0.827, "energy_above_hull_meV_per_atom": 61, "cohesive_energy_eV_per_atom": 4.6, "band_gap_eV": 0.0, "states_at_fermi_level_per_eV_per_atom": 0.55, "unenhanced_sommerfeld_coefficient_mJ_per_K2_per_mol_of_atoms": 1.29, "density_g_per_cm3": 4.58, "volume_Å3_per_atom": 19.61, "magnetic_order": "antiferromagnetic", "kind_of_order_is_decided_in_this_method": true, "net_moment_μB_per_formula_unit": 0.0, "dimensions_of_bonding": 3, "is_polar": false, "nearest_neighbours_Å": {"Sc–Co": 2.58, "Sc–Se": 2.88}, "neighbours": {"Sc1": "4 Se at 2.93 Å, 1 Co at 2.97 Å and 8 Sc (4 at 3.19, 2 at 3.24 and 2 at 3.69 Å)", "Sc2": "2 Co at 2.58 Å (92° apart), 2 Se at 2.88 Å and 10 Sc (8 at 3.11 to 3.24 and 2 at 3.69 Å)", "Co": "9 Sc (6 at 2.58 and 3 at 2.97 Å)", "Se": "9 Sc (3 at 2.88 and 6 at 2.93 Å)"}, "shortest_distances_of_other_pairs_Å": {"Co–Co": 3.69}, "lowest_mixture_of_other_formulas": [{"formula": "Sc7Co2Se2", "space_group": "Imm2", "share_of_atoms": 0.611, "formation_energy_eV_per_atom": -0.786, "structure_is_by_analogy": true}, {"formula": "ScSe", "space_group": "P6_3/mmc", "share_of_atoms": 0.222, "formation_energy_eV_per_atom": -1.836, "structure_is_by_analogy": true}, {"formula": "Sc", "share_of_atoms": 0.167}], "energy_above_that_mixture_meV_per_atom": 61}, "notes_on_the_results": {"notes": ["Through its 4 Se, Sc1 shares edges with 8 Sc, and corners with 16 Sc (Sc–Se–Sc 67 to 141°). Through its 2 Se, Sc2 shares edges with 2 Sc, and corners with 12 Sc (Sc–Se–Sc 67 to 141°). That count leaves out Co.", "The ScSe in the mixture lies 33 meV per atom below a measured form, which is in space group Fm-3m (COD 1537916).", "The relaxed crystal is itself among the listed phases, one built by analogy with a form of Sc₆CoTe₂.", "In its magnetic order, a distortion shifts atoms by up to 0.08 Å, which is averaged out in the structure that is given."]}, "run_times": {"relaxation_and_ground_state": ["The learned potential PET-OMat, first guess at the structure, which DFT may not use (9 atoms): 8 s on 4 vCPUs (Intel Xeon).", "r²SCAN single point, 7 runs (9 atoms): from 18 s (250 k-points, light settings) to 73 s (576 k-points, spin-polarised, light settings) on 4 vCPUs (Intel Xeon), summing to 5.0 min.", "r²SCAN single point, 7 runs (spin-polarised): from 33 s (36 atoms, 75 k-points, light settings) to 4.0 min (36 atoms, 192 k-points) on 16 vCPUs, summing to 12 min.", "r²SCAN relaxation, 4 runs (spin-polarised): from 38 s (9 atoms, 250 k-points, 6 steps) to 7.2 min (18 atoms, 384 k-points, 9 steps) on 16 vCPUs (Intel Xeon), summing to 18 min.", "r²SCAN single point (18 atoms, 180 k-points, spin-polarised, light settings): 2.5 min on 16 vCPUs (Intel Xeon).", "r²SCAN single point (18 atoms, 5×5×5 k-mesh, spin-polarised, light settings): 3.0 min on 4 vCPUs (Intel Xeon).", "r²SCAN single point with band energies (36 atoms, 192 k-points, bands at 56 k-points, spin-polarised): 8.1 min on 16 vCPUs (Intel Xeon).", "Together these used 11 vCPU-hours."]}}